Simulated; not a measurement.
{"formula": "Ti4Co3Zn", "space_group": "Pmmm", "property": "optical response and colour of a metal", "method": {"name": "r²SCAN", "program": "dft", "known_error": "In our tests on 21 metals, its reflectance near 633 nm missed the measured one by 4 percentage points in the median, but by 19 to 28 in copper, TiN and AuAl₂, and in an earlier test by 38 in VN."}, "notes": ["The spectrum is that of independent particles, without local fields or spin–orbit coupling. The free electrons' damping isn't calculated, but taken as 0.1 eV. The transitions between bands are smeared by 0.1 eV, and their lifetimes, which would smooth peaks and dips, are left out.", "A reflectance is a flat surface's at normal incidence, and the colour is that of its mirror reflection in daylight. They and ε are means over polarisations. The film is free-standing and has that mean ε, and the sunlight is AM1.5G. The sphere is far smaller than the wavelength, and a value for a range is a mean over photon energy.", "These are the figures of the magnetic order that is given, and can change much with that order. The plasma energy and colour can be far off if the moments are false.", "The lowest plasmon is taken as the first energy at which ε₁ rises through zero with an ε₂ under 2, or under 5 if that zero is sharp. The strongest peak of energy loss can lie far higher. Over 8 eV ε₁ often grazes zero, so the plasmon can be many eV wide, and another zero could have counted. Its energy hasn't been tested against measurement.", "The remaining notes are on the crystal's structure and ground state.", "r²SCAN puts the magnetic metals Cr, Fe and Co too low in energy beside many of their compounds, so one that has been made can seem unstable, most of all where that element is among its competing phases.", "r²SCAN can give a metal moments that are too large, or that the real one lacks, and can choose the wrong order."], "caution": "The crystal's structure or ground state is in some doubt; see the notes after the results.", "values": {"unscreened_plasma_energy_of_free_electrons_eV": 2.92, "least_unscreened_plasma_energy_over_polarisations_eV": 2.58, "polarisation_of_plasmon_and_onset": "along a", "lowest_plasmon_eV": 15.54, "interband_onset_eV": null, "reflectance_percent": {"450 nm": 52, "550 nm": 49, "633 nm": 47, "650 nm": 47}, "permittivity_at_633_nm": {"ε1": 10, "ε2": 19}, "interband_ε2": {"0.5 eV": 73, "0.75 eV": 34, "1 eV": 23, "1.25 eV": 19, "1.5 eV": 18, "2 eV": 19, "3 eV": 24, "5 eV": 7.7}, "colour_CIELAB": {"L*": 75, "a*": 0, "b*": -4, "C*": 4}, "sunlight_absorbed_by_an_opaque_piece_percent": 47, "daylight_through_a_10_nm_film_percent": 21, "width_of_hyperbolic_range_eV": 0.0, "absorption_of_a_small_sphere_in_water_um2_per_um3": {"400 to 700 nm": 9.4, "700 to 1350 nm": 5.7}, "mean_interband_ε2_from_800_to_2500_nm": 29}, "structure": {"cell": {"a": 3.024, "b": 4.293, "c": 8.527}, "sites": [["Ti", "1a", 0, 0, 0], ["Ti", "1c", 0, 0, 0.5], ["Ti", "2r", 0, 0.5, 0.2413], ["Co", "1f", 0.5, 0.5, 0], ["Co", "2s", 0.5, 0, 0.2512], ["Zn", "1h", 0.5, 0.5, 0.5]], "relaxed_in": "r²SCAN", "starting_structure": "a calculated one from the Alexandria database"}, "ground_state": {"method": "r²SCAN", "program": "dft", "energy_above_hull_meV_per_atom": 37, "magnetic_order": "ferromagnetic", "kind_of_order_is_decided_in_this_method": false}, "notes_on_the_results": {"notes": ["The free electrons' plasma energy is 2.92 eV (3.3 along a, 2.8 along b and 2.6 along c). The plasmon is given for light polarised along a, where the crystal conducts best. That polarisation's ε₁ first rises through zero at 0.99 eV, but with an ε₂ of 23 that is too damped to count as a plasmon. The lowest zero that is sharp, or has little loss, is the plasmon at 15.54 eV.", "Up to 8 eV, the mean ε₂ of the transitions between bands has a local peak of 24 at 2.9 eV. For light polarised along a, the ε₂ of the transitions between bands is already over 1 at 0.3 eV, the lowest energy that is looked at, so no onset is given. A clear window, in which it stays under 1 just above the plasmon, is looked for only where the plasmon lies under 5 eV.", "The absorption of a small sphere of it in water has no strong, clear peak between 0.5 and 5 eV, but rises to 70 μm² per μm³ by 5 eV. The sphere's plasmon needs ε₁ near −3.5 and a small ε₂.", "From 3.09 eV to 3.38 eV, ε₁ is negative for one polarisation and positive for another, and that is the widest of several such stretches. But to count as hyperbolic it has to be larger in size than ε₂ in both, and no such range is 0.05 eV wide. Within that stretch it comes nearest at 3.19 eV, where ε is −1.9 + 23i along a, 0.16 + 21i along b and 1.8 + 22i along c.", "The remaining notes are on the crystal's structure and ground state.", "The magnetic order is undecided, since the lowest states are too close to rank with confidence."]}, "run_times": {"this_property": ["r²SCAN single point with independent-particle optics (8 atoms, 768 k-points, 384-point k-mesh for the optics, 130 bands, k·p interpolation between the k-points, spin-polarised): 68 s on 16 vCPUs (AMD EPYC)."]}}